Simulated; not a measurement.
{"formula": "Sc2Ni2Pt", "space_group": "P4/mbm", "property": "orbital make-up of the electronic states", "method": {"name": "r²SCAN, with Löwdin's projections of the states", "program": "our DFT code", "known_error": "In our tests on 61 crystals, our DFT code and VASP agreed within 0.05 eV on a centre and 1 point on a share nine times in ten, but another choice of orbitals often changes a share by 10 to 60% of itself, and typically moves a centre by 0.1 eV, or by 0.3 for an early metal's d and 0.7 for a metal's p."}, "notes": ["Our DFT code projects the states on free atoms' orbitals, made orthogonal by Löwdin's method, and our own script averages over energy, so counts and shares are approximate.", "A shell's centre is the mean energy of the middle 80% of its filled states, over all its element's atoms, and its marks are the means around their 10% and 90% points. Its count includes its share of the bonds, so a formally empty shell has one too.", "Energies are from the Fermi level, and states are counted down to −12 eV, or −17 for Sc 3d. A shell may have gaps between its marks, so its centre is a mean and needn't be a level. Weight in a distant band can pull a mark far out, and the centre too.", "Densities of states are of both spins, and are converged to about 5%, except beside narrow peaks and in dips. Those at the Fermi level are averaged over about 0.1 eV, so beside a steep edge they take in its tail.", "The rest of the states lies in shells that aren't named, such as most elements' outer s, or in no orbital, as between the atoms. Most metals' empty p shells aren't projected on, so their neighbours' counts and shares take in part of that weight.", "The d shell of Sc is wide enough to take in part of the neighbours' states, so its weight in the filled states and at the Fermi level can be too high.", "These states are calculated without spin–orbit coupling, which would split Pt 5d."], "values": {"filled_shells": {"Sc 3d": {"electrons_per_atom": 1.9, "centre_eV": -2.55, "lower_mark_eV": -4.6, "upper_mark_eV": -0.4}, "Ni 3d": {"electrons_per_atom": 8.9, "centre_eV": -2.07, "lower_mark_eV": -3.5, "upper_mark_eV": -1.0}, "Pt 5d": {"electrons_per_atom": 9.1, "centre_eV": -3.37, "lower_mark_eV": -4.5, "upper_mark_eV": -1.4}}, "states_at_the_fermi_level_per_eV_per_atom": 0.6, "mean_states_per_eV_per_atom_in_ranges_from_the_fermi_level": {"−1.5 to 0 eV": 0.95, "−0.3 to 0 eV": 0.73, "0 to 0.3 eV": 0.7, "0 to 1.5 eV": 0.72}, "shares_at_the_fermi_level_percent": {"Sc 3d": 38, "Ni 3d": 26, "Pt 5d": 8, "the rest": 28}, "states_at_the_fermi_level_per_eV_per_atom_of_its_element": {"Sc 3d": 0.57, "Ni 3d": 0.4, "Pt 5d": 0.23}}, "structure": {"cell": {"a": 6.726, "c": 3.419}, "sites": [["Sc", "4g", 0.1815, 0.6815, 0], ["Ni", "4h", 0.3785, 0.8785, 0.5], ["Pt", "2b", 0, 0, 0.5]], "relaxed_in": "r²SCAN", "starting_structure": "a calculated one from the Alexandria database"}, "ground_state": {"method": "r²SCAN", "program": "our DFT code", "energy_above_hull_meV_per_atom": 112, "magnetic_order": "none"}, "notes_on_the_results": {"notes": ["Within 1.5 eV of the Fermi level the density of states, per eV and atom and averaged over about 0.1 eV, is highest (3.22) at the lower end of that range. Within 1.5 eV of the Fermi level it is lowest (0.32) at −0.60 eV."]}, "run_times": {"this_property": ["Our DFT code, r²SCAN single point with density of states (10 atoms, 360 k-points, 1,900-point k-mesh for the density of states): 39 s on 16 vCPUs (Intel Xeon)."]}}